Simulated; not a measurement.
{"formula": "ZrTi2Ni2Pd2As4", "space_group": "Pm", "property": "orbital make-up of the electronic states", "method": {"name": "r²SCAN, with Löwdin's projections of the states", "program": "our DFT code", "known_error": "In our tests on 61 crystals, our DFT code and VASP agreed within 0.05 eV on a centre and 1 point on a share nine times in ten, but another choice of orbitals often changes a share by 10 to 60% of itself, and typically moves a centre by 0.1 eV, or by 0.3 for an early metal's d and 0.7 for a metal's p."}, "notes": ["Our DFT code projects the states on free atoms' orbitals, made orthogonal by Löwdin's method, and our own script averages over energy, so counts and shares are approximate.", "A shell's centre is the mean energy of the middle 80% of its filled states, over all its element's atoms, and its marks are the means around their 10% and 90% points. Its count includes its share of the bonds, so a formally empty shell has one too.", "Energies are from the Fermi level, and states are counted down to −12 eV, or −17 for Zr 4d, Ti 3d, As 4s and As 4p. A shell may have gaps between its marks, so its centre is a mean and needn't be a level. Weight in a distant band can pull a mark far out, and the centre too.", "Densities of states are of both spins, and are converged to about 5%, except beside narrow peaks and in dips. Those at the Fermi level are averaged over about 0.1 eV, so beside a steep edge they take in its tail.", "The rest of the states lies in shells that aren't named, such as most elements' outer s, or in no orbital, as between the atoms. Most metals' empty p shells aren't projected on, so their neighbours' counts and shares take in part of that weight."], "structure": {"cell": {"a": 6.393, "b": 3.749, "c": 7.441, "beta": 91.83}, "sites": [["Zr", "1a", 0, 0, 0], ["Ti", "1a", 0.5002, 0, 0.1235], ["Ti", "1b", 0.9282, 0.5, 0.6241], ["Ni", "1b", 0.3156, 0.5, 0.8728], ["Ni", "1b", 0.8309, 0.5, 0.255], ["Pd", "1a", 0.0988, 0, 0.3784], ["Pd", "1a", 0.6101, 0, 0.7338], ["As", "1a", 0.2159, 0, 0.6952], ["As", "1a", 0.7002, 0, 0.4168], ["As", "1b", 0.2364, 0.5, 0.1886], ["As", "1b", 0.6982, 0.5, 0.9472]], "relaxed_in": "r²SCAN", "starting_structure": "a calculated one from the Open Quantum Materials Database"}, "values": {"filled_shells": {"Zr 4d": {"electrons_per_atom": 3.2, "centre_eV": -3.07, "lower_mark_eV": null, "upper_mark_eV": -0.7}, "Ti 3d": {"electrons_per_atom": 2.9, "centre_eV": -2.25, "lower_mark_eV": -6.0, "upper_mark_eV": -0.5}, "Ni 3d": {"electrons_per_atom": 8.9, "centre_eV": -2.13, "lower_mark_eV": -3.9, "upper_mark_eV": -0.9}, "Pd 4d": {"electrons_per_atom": 9.2, "centre_eV": -3.8, "lower_mark_eV": -5.6, "upper_mark_eV": -1.7}, "As 4s": {"electrons_per_atom": 1.6, "centre_eV": -12.16, "lower_mark_eV": -12.9, "upper_mark_eV": -8.0}, "As 4p": {"electrons_per_atom": 3.8, "centre_eV": -4.27, "lower_mark_eV": -6.4, "upper_mark_eV": -1.3}}, "states_at_the_fermi_level_per_eV_per_atom": 0.14, "mean_states_per_eV_per_atom_in_ranges_from_the_fermi_level": {"−1.5 to 0 eV": 0.67, "−0.3 to 0 eV": 0.16, "0 to 0.3 eV": 0.52, "0 to 1.5 eV": 0.73}, "shares_at_the_fermi_level_percent": {"Ti 3d": 42, "Ni 3d": 19, "As 4p": 16, "Zr 4d": 10, "Pd 4d": 9, "As 4s": 1, "the rest": 4}, "states_at_the_fermi_level_per_eV_per_atom_of_its_element": {"Zr 4d": 0.16, "Ti 3d": 0.33, "Ni 3d": 0.15, "Pd 4d": 0.073, "As 4s": 0.003, "As 4p": 0.063}}, "ground_state": {"method": "r²SCAN", "program": "our DFT code", "energy_above_hull_meV_per_atom": 40, "magnetic_order": "none"}, "notes_on_the_results": {"notes": ["Part of Zr 4d lies far down, among the s bands, which pull its lower mark down to −8.0 eV, so that isn't given as a value.", "Within 1.5 eV of the Fermi level the density of states, per eV and atom and averaged over about 0.1 eV, is highest (1.03) at −0.65 eV. Within 1.5 eV of the Fermi level it is lowest (0.13) at −0.05 eV."]}, "run_times": {"this_property": ["Our DFT code, r²SCAN single point with density of states (11 atoms, 300 k-points, 1,782-point k-mesh for the density of states): 1.8 min on 16 vCPUs (Intel Xeon)."]}}